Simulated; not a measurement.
{"formula": "C18S2F10", "space_group": "P-1", "property": "Bader charges", "method": {"name": "r²SCAN+rVV10, with Bader's analysis of the density", "program": "our DFT code", "known_error": "In our tests on over 100 crystals, our DFT code's and VASP's mean charges of an element differed by 0.01 e in the median, and by about 0.3 e at most, in perchlorates, where our DFT code's match a calculation with all the electrons."}, "notes": ["Sites are numbered by element in the order of the structure's list, and are given only where an element's atoms differ by 0.05 e or more.", "A Bader charge is not an oxidation state: in a salt it's usually smaller, and in an alloy it also counts how the atoms share the space.", "Our own script averages the atoms' charges, and gives any maximum of the density on a bond between two like atoms of a non-metal or metalloid to those atoms.", "The remaining notes are on the crystal's structure and ground state.", "In a crystal of molecules, the gap in r²SCAN+rVV10 was typically 35 to 45% narrower than by G₀W₀ in our tests."], "values": {"mean_charges_e": {"C": 0.33, "S": 0.36, "F": -0.67}, "charges_of_unlike_sites_e": {"C1": 0.59, "C2": -0.15, "C3": 0.07, "C4": 0.64, "C5": 0.66, "C6": 0.07, "C7": 0.64, "C8": -0.15, "C9": 0.62, "C10": 0.62, "C11": -0.15, "C12": 0.63, "C13": 0.65, "C14": 0.07, "C15": 0.65, "C16": 0.07, "C17": -0.15, "C18": 0.58}, "mean_basin_volumes_Å3": {"C": 8.6, "S": 21.7, "F": 15.2}}, "structure": {"cell": {"a": 7.569, "b": 7.689, "c": 12.99, "alpha": 84.34, "beta": 87.32, "gamma": 70.19}, "sites": [["C", "2i", 0.0176, 0.317, 0.0335], ["C", "2i", 0.066, 0.6008, 0.0595], ["C", "2i", 0.0869, 0.4149, 0.0961], ["C", "2i", 0.1396, 0.205, 0.617], ["C", "2i", 0.1625, 0.0217, 0.6527], ["C", "2i", 0.1767, 0.3664, 0.1957], ["C", "2i", 0.2091, 0.3101, 0.6735], ["C", "2i", 0.2175, 0.5184, 0.229], ["C", "2i", 0.228, 0.2019, 0.2607], ["C", "2i", 0.2526, 0.9444, 0.745], ["C", "2i", 0.2985, 0.2329, 0.7659], ["C", "2i", 0.3037, 0.5065, 0.3225], ["C", "2i", 0.3165, 0.1893, 0.3533], ["C", "2i", 0.3229, 0.0475, 0.8043], ["C", "2i", 0.3551, 0.3409, 0.3845], ["C", "2i", 0.4134, 0.0041, 0.9038], ["C", "2i", 0.4497, 0.1602, 0.9355], ["C", "2i", 0.4677, 0.8436, 0.9712], ["S", "2i", 0.1507, 0.7156, 0.143], ["S", "2i", 0.3803, 0.3538, 0.8469], ["F", "2i", 0.0295, 0.1405, 0.0602], ["F", "2i", 0.0484, 0.2788, 0.5296], ["F", "2i", 0.0953, 0.9214, 0.5981], ["F", "2i", 0.1844, 0.4865, 0.6404], ["F", "2i", 0.1971, 0.0504, 0.2362], ["F", "2i", 0.2664, 0.7692, 0.7746], ["F", "2i", 0.3361, 0.6533, 0.3534], ["F", "2i", 0.3656, 0.0309, 0.4138], ["F", "2i", 0.4402, 0.3247, 0.4737], ["F", "2i", 0.4451, 0.6868, 0.9474]], "relaxed_in": "r²SCAN+rVV10", "starting_structure": "a measured one from the Crystallography Open Database"}, "ground_state": {"method": "r²SCAN+rVV10", "program": "our DFT code", "energy_above_hull_meV_per_atom": 278, "magnetic_order": "none"}, "run_times": {"this_property": ["Our DFT code, r²SCAN+rVV10 single point with Bader charges (60 atoms, 60 k-points): 56 s on 16 vCPUs (Intel Xeon)."]}}